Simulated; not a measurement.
{"film": "amorphous InGaZnO₄ (cooled at 270 K/ps)", "defect": "one added H", "method": "Plane-wave PAW DFT in VASP 6.6.1, with the potentials In_d, Ga_d_GW, Zn, O and H, at 450 eV, in a periodic amorphous cell of about 72 metal atoms, made self-consistent at the one k-point (¼, ¼, ¼). Each run begins with a rough one in PBEsol, which in a charged cell gives a BRMIX warning, as it starts from neutral atoms. Every run is a single point at a structure that r²SCAN relaxed in our DFT code, in a cell that a learned potential had quenched. A defect's structure is a minimum from a search about one site. It needn't be the lowest there, nor its charge the stable one. The cell has one defect for about 100 O, and a uniform background cancels any charge. Its O are matched to the perfect film's by the least movement, which also names any vacant site, and a distance from the defect is from the nearest of that site and its H. r²SCAN and LAK are meta-GGAs, and HSE06 is a screened hybrid. A quadrupole coupling, as NMR sees it, is C_Q = eQV_zz/h, where V_zz is the largest principal value in size of the electric field gradient at the nucleus, with the atoms at rest and no spin. η is that tensor's asymmetry, from 0 to 1, and near 1 the sign of C_Q means little. Q is 2.85783 for ²H, −25.58 for ¹⁷O, 772 for ¹¹⁵In, 107 for ⁷¹Ga and 122 for ⁶⁷Zn, in mb (Pyykkö, Mol. Phys. 116, 1328, 2018), the last good to 8%. The cores are frozen, so their polarisation is left out. The atoms described are any H, any hydroxyl's O, the nearest metal to any H on metal and, where electrons are trapped, the nearby metal or pair of metals whose spheres gain most s electrons in r²SCAN. Beside an H, those must also match the metals that hold the electrons in our DFT code. If that leaves no O or no metal, the most changed one is added, which is that within 4 Å whose 1s level the defect moves most, up or down. In, Ga and Zn count as bonded to O within 2.65, 2.35 and 2.5 Å, and to H within 2.45, 2.2 and 2.25, and H to O within 1.3.", "film's_making": "The film is modelled by 8 cubic, periodic and stoichiometric cells of 168 atoms, with no surface and no hydrogen of their own. A learned potential cooled each from a melt, at 270 K/ps from 1,900 to 700 K, at no pressure. r²SCAN relaxed the cells to zero pressure, though a cube keeps a shear stress of about 1 GPa, and aged them: it put a vacancy (neutral, and +2) or a proton at each O, or a hydride beside each metal atom, relaxed, undid that and relaxed again, and kept any form that was over 0.04 eV lower with no O–O or metal–metal bond. A wider search can still find lower ones. A sputtered or ALD film isn't made so, and its structure may differ.", "known_errors": "Against PySCF's r²SCAN with all electrons in 11 small molecules, the gradients at In, Ga and Zn were on average 10 to 12% too small with the usual potentials, and 2 to 4% with semicore ones, which free the next s and p shells. With either they were about 4% too small at O, and 3% too large at H. In four cells of amorphous InGaZnO₄, semicore potentials raised In's by 10%, Ga's by 9% and Zn's by 4%. No value here is corrected for that. In five defects' cells with the usual potentials, a cutoff of 600 eV or four k-points moved an element's in r²SCAN by under 1% on average. No larger cell was tried, and no second code has repeated a film.", "lab_check": "Against seven measured couplings of Zn, Ga and O in crystalline oxides and hydroxides, r²SCAN's median miss was 20%, which misses our bar of 15%, LAK's 20% and HSE06's 18%. r²SCAN's were 20 to 26% too small at three Ga, 43% at the one Zn, and up to 17% too large at three O. With semicore potentials, which we tried afterwards, its median miss was 18%. We found none at In or H, or in a film.", "series": "Quadrupole couplings: added H atoms in amorphous InGaZnO₄ (cooled at 270 K/ps)", "cell": {"name": "cell 4, site 121", "atoms_with_no_defect": "In24 Ga24 Zn24 O96", "side_Å": 12.87, "film's_density_g/cm³": 5.75}, "charge": "−1", "hydrogen_is": "a hydroxyl", "atoms_within_4_Å_of_the_defect_or_described_below,_by_their_numbers_in_this_cell,_xyz_in_Å": "H 168: 0.00 0.00 0.00; O 125: 0.05 0.95 0.16; Zn 62: -1.55 1.17 1.41; Ga 43: -0.09 1.83 -1.57; O 138: -1.03 0.27 -2.20; O 92: 0.03 -2.70 0.08; Ga 30: 1.42 -2.17 -0.94; O 121: -1.42 -0.64 2.31; O 124: 2.20 -1.59 0.66; O 98: 1.53 -0.96 -2.24; O 115: -3.00 1.23 -0.06; Ga 45: -2.68 0.98 -1.90; O 119: -2.83 -1.95 0.33; O 128: 0.75 3.32 -0.66; Ga 32: 1.30 -2.84 1.73; Zn 50: 2.90 2.23 -0.34; O 155: 1.04 1.73 -3.08; O 153: -0.96 3.04 2.05; O 116: 2.44 2.43 1.60; In 7: 0.26 -0.25 -3.81; O 83: -1.85 2.81 -1.92; In 2: 2.42 0.68 2.96; In 9: -1.73 -3.53 -0.51; O 131: 3.90 0.59 -0.59", "about_this_form": ["Its H is bonded as at charge +1, and metals nearby trap the two further electrons. Except in Ga-rich films with no In, such forms nearly always lie over their site's form at +1 in HSE06, even with the Fermi level at the conduction edge.", "The film doesn't go back once this defect is undone, so its changes include a lasting rearrangement."], "nuclei": [{"nucleus": "²H of atom 168", "is": "a hydroxyl's H", "neighbours_(and_how_many_O_each_metal_has)": "nearest O at 0.967 and 2.45 Å; its O has Ga at 1.94 Å (5 O), Zn at 2.05 Å (5 O)", "C_Q_MHz": {"r²SCAN": 0.299, "LAK": 0.299, "HSE06": 0.3}, "η": {"r²SCAN": 0.05, "LAK": 0.05, "HSE06": 0.05}}, {"nucleus": "¹⁷O of atom 125", "is": "a hydroxyl's O", "neighbours_(and_how_many_O_each_metal_has)": "Ga at 1.94 Å (5 O), Zn at 2.05 Å (5 O); H at 0.967 Å", "from_the_defect_Å": 0.97, "in_the_perfect_film": "Ga at 1.89 Å (5 O), Zn at 1.99 Å (5 O), In at 2.05 Å (6 O)", "moved_from_there_Å": 0.3, "in_the_perfect_film_in_r²SCAN": {"C_Q_MHz": -4.16, "η": 0.87}, "C_Q_MHz": {"r²SCAN": -6.36, "LAK": -6.57, "HSE06": -6.4}, "η": {"r²SCAN": 0.79, "LAK": 0.72, "HSE06": 0.8}}, {"nucleus": "¹¹⁵In of atom 2", "is": "a metal with a share of the trapped electrons", "neighbours": "O at 2.22, 2.32 and 2.52 Å; nearest metal Zn at 3.06 Å", "from_the_defect_Å": 3.89, "in_the_perfect_film": "O at 2.05, 2.09, 2.20, 2.21, 2.24 and 2.28 Å; nearest metal Zn at 2.86 Å", "moved_from_there_Å": 4.98, "s_electrons_gained_in_r²SCAN": 0.36, "in_the_perfect_film_in_r²SCAN": {"C_Q_MHz": -246, "η": 0.54}, "C_Q_MHz": {"r²SCAN": -266, "LAK": -273, "HSE06": -277}, "η": {"r²SCAN": 0.51, "LAK": 0.5, "HSE06": 0.51}}], "other_atoms_within_4_Å": {"columns": "the atom (and its neighbours), its distance from the defect in Å, C_Q in MHz in the perfect film in r²SCAN, the same here in r²SCAN, LAK and HSE06, and η here in r²SCAN", "rows": ["Zn 62 (5 O) 2.40 34.1 8.0 8.1 7.8 0.37", "Ga 43 (5 O) 2.41 15.9 19.6 19.7 20.3 0.41", "O 138 (InGa2, was In2Ga2) 2.45 -0.91 3.83 3.52 4.04 0.44", "O 92 (InGa2, was In2Ga) 2.70 4.44 5.34 4.95 5.52 0.20", "Ga 30 (4 O) 2.76 -11.7 -23.9 -23.9 -24.9 0.35", "O 121 (Ga2Zn, was InGa2Zn) 2.79 4.88 5.44 5.18 5.57 0.38", "O 124 (Ga2Zn) 2.80 5.49 4.85 4.56 5.02 0.26", "O 98 (In2Ga) 2.88 5.60 5.99 5.56 6.22 0.31", "O 115 (InGaZn2, was In2Ga) 3.25 4.75 -4.03 -3.85 -4.20 1.00", "Ga 45 (5 O) 3.43 14.5 16.0 16.2 16.7 0.04", "O 119 (In2Ga, was In3Ga) 3.45 -1.63 4.50 4.13 4.72 0.21", "O 128 (In2GaZn, was In2Ga) 3.47 4.90 4.17 3.93 4.37 0.57", "Ga 32 (5 O, was 4 O) 3.57 -17.7 -25.1 -25.3 -26.3 0.16", "Zn 50 (4 O, was 3 O) 3.68 50.2 41.3 42.3 41.6 0.11", "O 155 (In2Ga) 3.69 5.02 -4.61 -4.38 -4.79 0.94", "O 153 (In2Zn2) 3.79 -2.61 -2.56 -2.34 -2.79 0.21", "O 116 (In3Zn, was In2Zn) 3.79 4.19 -1.02 -1.02 -1.03 0.08", "In 7 (6 O) 3.83 -147 -113 -110 -119 0.58", "O 83 (InGa2Zn) 3.88 -2.07 -2.82 -2.66 -2.97 0.32", "In 9 (5 O, was 6 O) 3.96 131 201 198 210 0.11", "O 131 (InZn3) 3.99 -2.19 -2.62 -2.50 -2.65 0.31"]}, "run_times": ["r²SCAN ground state, with core levels and field gradients, in VASP, 2 runs (168 to 169 atoms): 549 to 773 s each on 16 vCPUs (Intel Xeon).", "LAK ground state, with core levels and field gradients, in VASP (169 atoms): 719 s on 16 vCPUs (Intel Xeon).", "HSE06 ground state, with core levels and field gradients, in VASP (169 atoms): 3,793 s on 16 vCPUs (AMD EPYC)."]}